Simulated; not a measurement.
{"formula": "Hf", "space_group": "P6/mmm", "property": "surface energy and work function", "of": {"face": "(1 0 -1 1)", "termination": "Hf, with Hf at 0.42 Å and Hf at 0.84 Å beneath it as cut"}, "method": {"name": "r²SCAN on a slab", "program": "dft", "known_error": "In our r²SCAN tests, work functions were 0.2 eV too low on average and up to 0.7 (37 faces of 16 crystals), and five elements' mean surface energies within 21% of measurement; compounds' are untested."}, "notes": ["The surface stress is rough: in our test on one face of a metal, it went from 0.8 to 1.9 N/m with the mesh and the thickness.", "The cut breaks 37.9 Hf–Hf (2.87 to 3.26 Å) bonds per nm², for the two new faces together.", "The slab is bare and stoichiometric. A learned potential (PET-OMat) chose its cut and starting positions, from which r²SCAN relaxed it. A reconstruction may have been missed, and no other thickness was tried.", "The values leave out spin–orbit coupling."], "structure": {"cell": {"a": 4.974, "c": 3.089}, "sites": [["Hf", "1a", 0, 0, 0], ["Hf", "2d", "1/3", "2/3", 0.5]], "relaxed_in": "r²SCAN", "starting_structure": "a calculated one from the Open Quantum Materials Database", "slab": {"atoms": 18, "thickness_A": 15.1, "surface_cell": {"a": 4.97, "b": 5.85, "gamma": 64.9}}}, "values": {"surface_energy_J_per_m2": 2.01, "work_function_eV": 3.95, "tensile_surface_stress_averaged_over_directions_N_per_m": 2.3, "outer_atoms_move_out_from_slab_middle_A": {"Hf": -0.01}}, "measured": ["Measured on Hf (P63/mmc): work function 3.53 eV (Richardson plot, bulk metal, thermionic emission).", "Measured on Hf (P63/mmc): work function 3.53 eV (thermionic).", "Measured on Hf (hcp, P63/mmc): work function 3.6 eV (polycrystal)."], "ground_state": {"method": "r²SCAN", "program": "dft", "energy_above_hull_meV_per_atom": 34, "magnetic_order": "none"}, "notes_on_the_results": {"notes": ["The remaining notes are on the crystal's structure and ground state.", "Another structure of this formula, a measured one (COD 1539076) in space group P6_3/mmc, lies 34 meV per atom below the crystal."]}, "run_times": {"this_property": ["The learned potential PET-OMat, first guess at the structure, which DFT may not use (3 atoms): 7 s on 4 vCPUs (Intel Xeon).", "The learned potential PET-OMat, screening and relaxations of candidate slabs, 4 runs (at most 112 atoms): from 23 s (1 face) to 1.9 min (11 faces) on 16 vCPUs, summing to 3.2 min.", "r²SCAN relaxation in a fixed cell, 4 runs (cell with vacuum): from 17 s (15 atoms, 64 k-points, 6 steps) to 2.1 min (30 atoms, 40 k-points, 6 steps) on 16 vCPUs (AMD EPYC), summing to 3.5 min.", "r²SCAN single point, 4 runs: from 15 s (6 atoms, 1,617 k-points) to 76 s (30 atoms, 77 k-points, cell with vacuum) on 16 vCPUs (AMD EPYC), summing to 2.5 min.", "r²SCAN single point, 4 runs: from 16 s (3 atoms, 2,541 k-points) to 53 s (15 atoms, 121 k-points, cell with vacuum) on 4 vCPUs (AMD EPYC), summing to 2.3 min.", "Together these used 2.6 vCPU-hours.", "These runs were for 4 cuts of its faces together."]}}